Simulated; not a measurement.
{"formula": "Ca4Zn", "space_group": "I4/mmm", "property": "orbital make-up of the electronic states", "method": {"name": "r²SCAN, with Löwdin's projections of the states", "program": "our DFT code", "known_error": "In our tests on 61 crystals, our DFT code and VASP agreed within 0.05 eV on a centre and 1 point on a share nine times in ten, but another choice of orbitals often changes a share by 10 to 60% of itself, and typically moves a centre by 0.1 eV, or by 0.3 for an early metal's d and 0.7 for a metal's p."}, "notes": ["Our DFT code projects the states on free atoms' orbitals, made orthogonal by Löwdin's method, and our own script averages over energy, so counts and shares are approximate.", "A shell's centre is the mean energy of the middle 80% of its filled states, over all its element's atoms, and its marks are the means around their 10% and 90% points. Its count includes its share of the bonds, so a formally empty shell has one too.", "In our tests against measurement (in arXiv:1505.05245 and arXiv:2007.11150), r²SCAN put the d states of Zn and Cd 1.6 to 3.2 eV too high.", "Energies are from the Fermi level, and states are counted down to −17 eV. A shell may have gaps between its marks, so its centre is a mean and needn't be a level. Weight in a distant band can pull a mark far out, and the centre too.", "Densities of states are of both spins, and are converged to about 5%, except beside narrow peaks and in dips. Those at the Fermi level are averaged over about 0.1 eV, so beside a steep edge they take in its tail.", "The rest of the states lies in shells that aren't named, such as most elements' outer s, or in no orbital, as between the atoms. Most metals' empty p shells aren't projected on, so their neighbours' counts and shares take in part of that weight.", "The empty d shell of Ca is projected on for the shares, and not for the counts.", "The d shell of Ca is wide enough to take in part of the neighbours' states, so its weight at the Fermi level can be too high."], "structure": {"cell": {"a": 3.777, "c": 24.702}, "sites": [["Ca", "4e", 0, 0, 0.1907], ["Ca", "4e", 0, 0, 0.4292], ["Zn", "2a", 0, 0, 0]], "relaxed_in": "r²SCAN", "starting_structure": "a calculated one from the Alexandria database"}, "values": {"filled_shells": {"Zn 3d": {"electrons_per_atom": 10.0, "centre_eV": -7.12, "lower_mark_eV": -7.2, "upper_mark_eV": -7.1}}, "states_at_the_fermi_level_per_eV_per_atom": 1.04, "mean_states_per_eV_per_atom_in_ranges_from_the_fermi_level": {"−1.5 to 0 eV": 0.7, "−0.3 to 0 eV": 1.05, "0 to 0.3 eV": 0.83, "0 to 1.5 eV": 1.13}, "shares_at_the_fermi_level_percent": {"Ca 3d": 67, "the rest": 33}, "states_at_the_fermi_level_per_eV_per_atom_of_its_element": {"Ca 3d": 0.87, "Zn 3d": 0.007}}, "ground_state": {"method": "r²SCAN", "program": "our DFT code", "energy_above_hull_meV_per_atom": 9, "magnetic_order": "none"}, "notes_on_the_results": {"notes": ["Within 1.5 eV of the Fermi level the density of states, per eV and atom and averaged over about 0.1 eV, is highest (1.65) at +1.15 eV. Within 1.5 eV of the Fermi level it is lowest (0.45) at −1.40 eV."]}, "run_times": {"this_property": ["Our DFT code, r²SCAN single point with density of states, 2 runs (5 atoms, 10×10×10 k-mesh, 18×18×18 k-mesh for the density of states): 17 to 18 s each on 16 vCPUs (AMD EPYC).", "Of these, the runs added for the analysis of the shells (methods run: r²SCAN) used 4.8 vCPU-minutes.", "Of these, the runs added for the analysis of the Fermi level (methods run: r²SCAN) used 4.5 vCPU-minutes.", "A calculation may also rest on runs that weren't added for it."]}}